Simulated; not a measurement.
{"formula": "Pt2SnSe6", "space_group": "C2/m", "property": "band gap under pressure", "method": {"name": "r²SCAN+rVV10, from cells of slightly less and more volume with the shape and atoms relaxed, at 0 K", "program": "dft", "known_error": "In our tests of r²SCAN on nine mostly stiff crystals without moments, the gap's dE/d ln V was on average 1.0 eV from the measured one and its dE/dP 7 meV per GPa, though a soft crystal's error per GPa can be many times that."}, "notes": ["Its molecules, chains or layers are only weakly bound to one another, so the modulus, and any slope per GPa, is rough.", "The slopes leave out spin–orbit coupling, which can change them."], "caution": "The crystal's structure or ground state is in some doubt; see the notes after the results.", "values": {"gap_slope_with_pressure_meV_per_GPa": -207, "gap_slope_with_log_volume_eV": 6.58, "least_direct_gap_slope_with_log_volume_eV": 3.1, "hydrostatic_bulk_modulus_GPa": 31.8}, "structure": {"cell": {"a": 11.86, "b": 3.745, "c": 10.378, "beta": 113.6}, "sites": [["Pt", "4i", 0.3312, 0, 0.6642], ["Sn", "2a", 0, 0, 0], ["Se", "4i", 0.0136, 0, 0.2655], ["Se", "4i", 0.3229, 0, 0.4195], ["Se", "4i", 0.3217, 0, 0.9018]], "relaxed_in": "r²SCAN+rVV10", "starting_structure": "a guess, made by putting other elements into another crystal's structure, and relaxing or resizing it with learned potentials"}, "ground_state": {"method": "r²SCAN+rVV10", "program": "dft", "energy_above_hull_meV_per_atom": 1, "band_gap_eV": 0.68, "band_gap_with_spin_orbit_eV": 0.64, "magnetic_order": "none"}, "notes_on_the_results": {"notes": ["With 2% less and more volume (steps of 0.02 in ln V), and the shape and atoms relaxed, the pressure changes by +0.71 and −0.56 GPa, which is a bulk modulus of 31.8 GPa. Each 1% of volume changes a by 0.77%, b by 0.09% and c by 0.35%, and the angles too.", "The r²SCAN+rVV10 gap changes by −135 meV when squeezed and by +129 meV when stretched, so dE/d ln V is 6.58 eV and dE/dP is −206.8 meV per GPa.", "The least direct gap changes by −61 meV when squeezed and by +63 meV when stretched, so its dE/d ln V is 3.10 eV and its dE/dP is −97.4 meV per GPa.", "The remaining notes are on the crystal's structure and ground state.", "At its size, the gap in r²SCAN+rVV10 is typically 20 to 40% too narrow, by our tests, and can be under half the real one."]}, "run_times": {"this_property": ["r²SCAN+rVV10 relaxation in a fixed cell, 9 runs (9 atoms, 180 k-points): from 8 s (1 step) to 22 s (5 steps) on 16 vCPUs (AMD EPYC), summing to 2.2 min.", "r²SCAN+rVV10 single point with band energies, 3 runs (9 atoms, bands at 66 k-points): from 9 s (135 k-points) to 10 s (120 k-points) on 16 vCPUs (AMD EPYC), summing to 28 s.", "Together these used 43 vCPU-minutes."]}}